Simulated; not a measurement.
{"formula": "BiGa2CrO6", "space_group": "C2/c", "property": "electric field gradients and quadrupole couplings", "method": {"name": "r²SCAN+U (U = 1 eV on Cr)", "program": "dft", "known_error": "In our tests on 74 crystals, none a known magnet or with a U, 83 quadrupole couplings lay typically 10% from the measured ones, but small ones can be far off, and in four salts with nearly degenerate d orbitals Fe's Mössbauer splittings were mostly 1.6 to 3 times too large."}, "notes": ["The gradients are for atoms at rest. Vzz is the tensor's principal value of largest size. A coupling is the size of eQVzz/h, for the isotope's tabulated quadrupole moment Q (Stone, IAEA, INDC(NDS)-0833, 2021, and for Bi arXiv:2503.19488). A site's number counts its element's sites in the structure's order. The gradients are calculated with harder PAW data than usual, which can change the gradients at elements other than Bi by about a tenth.", "Spin–orbit coupling is left out, which can move the gradients at and beside Bi. In our tests it moved some heavy elements' by next to nothing, and Bi's in Bi₂Se₃ by over half.", "The gradients are those of the magnetic state, whose order, uneven filling of the orbitals or slight distortion can give a site a gradient or an asymmetry that the structure's symmetry forbids. Where it makes a site's atoms differ, the largest is given. An NQR line leaves out the hyperfine field of that order, which would split it.", "The remaining notes are on the crystal's structure and ground state.", "In our tests on oxides, the gap in r²SCAN with a U missed measured ones by 0.5 eV on average, and was about as often too wide as too narrow.", "r²SCAN+U can choose the wrong magnetic order, or give one to a crystal that really has none."], "values": {"sites": {"Bi": {"Vzz_1e21_V_per_m2": -49.8, "asymmetry": 0.46, "Vzz_axis": "along b", "isotope": "209Bi", "quadrupole_coupling_size_MHz": 509, "highest_NQR_line_MHz": 83.3}, "Ga": {"Vzz_1e21_V_per_m2": 6.56, "asymmetry": 0.3, "isotope": "69Ga", "quadrupole_coupling_size_MHz": 27.1, "highest_NQR_line_MHz": 13.8}, "Cr": {"Vzz_1e21_V_per_m2": -2.01, "asymmetry": 0.4, "isotope": "53Cr", "quadrupole_coupling_size_MHz": 7.29, "highest_NQR_line_MHz": 3.74}, "O1": {"Vzz_1e21_V_per_m2": -8.87, "asymmetry": 0.41, "isotope": "17O", "quadrupole_coupling_size_MHz": 5.49, "highest_NQR_line_MHz": 1.6}, "O2": {"Vzz_1e21_V_per_m2": 6.27, "asymmetry": 0.72, "isotope": "17O", "quadrupole_coupling_size_MHz": 3.88, "highest_NQR_line_MHz": 1.07}, "O3": {"Vzz_1e21_V_per_m2": -9.27, "asymmetry": 0.43, "isotope": "17O", "quadrupole_coupling_size_MHz": 5.74, "highest_NQR_line_MHz": 1.66}}}, "structure": {"cell": {"a": 9.449, "b": 9.845, "c": 5.391, "beta": 96.79}, "sites": [["Bi", "4e", 0, 0.1133, 0.25], ["Ga", "8f", 0.1855, 0.4068, 0.3105], ["Cr", "4e", 0, 0.7082, 0.25], ["O", "8f", 0.102, 0.2788, 0.0914], ["O", "8f", 0.1254, 0.1439, 0.6371], ["O", "8f", 0.1405, 0.4311, 0.6374]], "relaxed_in": "r²SCAN+U (U = 1 eV on Cr)", "starting_structure": "a calculated one from the Alexandria database"}, "ground_state": {"method": "r²SCAN+U", "program": "dft", "energy_above_hull_meV_per_atom": 99, "magnetic_order": "antiferromagnetic"}, "notes_on_the_results": {"notes": ["By Löwdin's projections, Bi's p orbital along the axis of Vzz holds 0.65 electrons, and the two across it 0.51 each on average. These counts move charge from anions to cations, so they compare only between sites with like neighbours, and to about 0.03 electron. In our tests an imbalance of under 0.2 electron followed the gradient poorly."]}, "run_times": {"this_property": ["r²SCAN+U single point with electric field gradients (20 atoms, 160 k-points, spin-polarised, 800 eV cutoff): 1.7 min on 16 vCPUs (AMD EPYC).", "r²SCAN+U single point (20 atoms, 160 k-points, spin-polarised): 60 s on 16 vCPUs (AMD EPYC).", "Together these used 44 vCPU-minutes."]}}